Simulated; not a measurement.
{"formula": "C14H8ClCuN5O4", "space_group": "Cc", "property": "magnetic ground state among collinear orders", "method": {"name": "r²SCAN+rVV10", "program": "dft", "known_error": "On insulators without a U in our tests, it told rightly whether a magnet has a net moment or is an antiferromagnet in 124 of 135, missed measured ordered moments by 0.4 μB on average, and gave an order to 9 of 22 that really have none. Its competing phases and elements may have used any of our builds. Put on one zero, their energies agreed within 0.13 meV per atom in nine of ten, but about one magnetic run in fifty ended in another state."}, "notes": ["The moments are spins alone, and a site's is that within a sphere whose radius is about 0.4 of its atom's shortest bond.", "A label such as N1 counts that element's sites, in the structure's order.", "This is the lowest state found from ten collinear starts.", "Without a U, the gap in r²SCAN+rVV10 of a compound with moments on an open d shell can be several times too narrow."], "caution": "Some of these results are doubtful; see the notes after them.", "values": {"magnetic_order": "ferromagnetic", "kind_of_order_is_decided_in_this_method": false, "net_moment_μB_per_formula_unit": 1.0, "magnetisation_T": 0.033, "site_moments_μB": {"Cu": 0.67, "N1": 0.07, "N5": 0.06}}, "structure": {"cell": {"a": 13.656, "b": 9.628, "c": 12.647, "beta": 121.57}, "sites": [["Cu", "4a", -0.0008, 0.2613, 0.0034], ["C", "4a", 0.0249, 0.2635, 0.4161], ["C", "4a", 0.0657, 0.4982, 0.8966], ["C", "4a", 0.0765, 0.3599, 0.3802], ["C", "4a", 0.0742, 0.0337, 0.2046], ["C", "4a", 0.0871, 0.1141, 0.8539], ["C", "4a", 0.2915, -0.0215, 0.6396], ["C", "4a", 0.2871, 0.1212, 0.6447], ["C", "4a", 0.3486, 0.0831, 0.0856], ["C", "4a", 0.3544, 0.2291, 0.07], ["C", "4a", 0.3435, 0.203, 0.6008], ["C", "4a", 0.4008, 0.0069, 0.5421], ["C", "4a", 0.4091, 0.2808, 0.0143], ["C", "4a", 0.4581, 0.0469, 0.9844], ["C", "4a", 0.4636, 0.1911, 0.9708], ["O", "4a", 0.1842, 0.4296, 0.7379], ["O", "4a", 0.1987, 0.3403, 0.1799], ["O", "4a", 0.3441, 0.5056, 0.2237], ["O", "4a", 0.3235, 0.4148, 0.3856], ["N", "4a", 0.0069, 0.4533, 0.9464], ["N", "4a", 0.0367, 0.1093, 0.1203], ["N", "4a", 0.0626, 0.1783, 0.9146], ["N", "4a", 0.1285, 0.0491, 0.7974], ["N", "4a", 0.4, 0.1465, 0.5526], ["H", "4a", 0.0304, 0.153, 0.4031], ["H", "4a", 0.1051, 0.4205, 0.8687], ["H", "4a", 0.1251, 0.3286, 0.3387], ["H", "4a", 0.243, 0.173, 0.6843], ["H", "4a", 0.251, 0.088, 0.175], ["H", "4a", 0.3129, 0.298, 0.1023], ["H", "4a", 0.3442, 0.3151, 0.6068], ["H", "4a", 0.4109, 0.3917, 0.0009], ["Cl", "4a", 0.2627, 0.459, 0.2566]], "relaxed_in": "r²SCAN+rVV10", "starting_structure": "a measured one from the Crystallography Open Database"}, "ground_state": {"method": "r²SCAN+rVV10", "program": "dft", "energy_above_hull_meV_per_atom": 501}, "notes_on_the_results": {"notes": ["The lowest orders that were compared lie within 1 meV per magnetic atom of each other, so in this method the crystal would order only below about 10 K, if at all, unless other pairs of spins couple more strongly.", "Its volume ends 6% smaller than in the measured structure from which it began. The calculation leaves out thermal and zero-point expansion.", "The magnetic order is undecided, since the lowest states are too close to rank with confidence. One of them has opposed spins and no net moment, and the values are for another."]}}